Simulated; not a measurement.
{"formula": "CsTbSiS4", "space_group": "P2_12_12_1", "property": "relaxed structure and formation energy", "method": {"name": "r²SCAN+rVV10", "program": "our DFT code", "known_error": "On compounds with a large volume per atom in our tests, it missed measured formation enthalpies by 0.06 eV per atom and volumes by 1.7% on average. Its competing phases and elements may have used any of our builds. Put on one zero, their energies agreed within 0.13 meV per atom in nine of ten, but about one magnetic run in fifty ended in another state."}, "notes": ["A learned potential took the relaxation's first steps, and DFT finished it. No distortion of lower symmetry was looked for, except any that an order of spins or orbitals brings, so the crystal may be unstable against one.", "The hull is built from a list of measured and predicted phases of these elements, in the same method. Most of those were relaxed by a learned potential and then loosely by DFT, which in a few left the potential's cell as it was.", "A label such as S1 counts that element's sites, in the structure's order.", "Tb is calculated as trivalent, with its 4f electrons held in the core, so their moment and levels are left out. Its PAW file is pslibrary's, regenerated with an added f projector that was set by agreement with VASP.", "Holding 4f in the core leaves false steps in formation energy from one lanthanide to the next. The energy above the hull mostly cancels these steps. A frozen 4f shell overstates the lanthanides' contraction. In our r²SCAN tests against measured cells, insulators' volumes were typically 2% too large with Pr or Nd and 1 to 2% too small with Dy to Tm, against 0.5% too large with Y, La or Lu.", "The gap in r²SCAN+rVV10 is usually too narrow, but the 4f levels that are left out, above all Pr's and Tb's, can really lie inside a wide gap, and make the real one narrower still."], "values": {"formation_energy_eV_per_atom": -1.697, "energy_above_hull_meV_per_atom": 0, "band_gap_eV": 3.23, "gap_is_direct": false, "least_direct_gap_eV": 3.26, "density_g_per_cm3": 4.02, "volume_Å3_per_atom": 26.44, "magnetic_order_without_4f_moments": "none", "dimensions_of_bonding": 3, "is_polar": false, "nearest_neighbours_Å": {"Si–S": 2.1, "Tb–S": 2.77, "Cs–S": 3.42}, "neighbours": {"Cs": "9 S at 3.42 to 4.16 Å and 1 Si at 3.94 Å [1 more S at 4.46 Å]", "Tb": "7 S at 2.77 to 2.97 Å", "Si": "4 S (1 at 2.10, 1 at 2.12 and 2 at 2.13 Å) [SiS₄ tetrahedron, angles 103 to 116°]", "S1": "1 Si at 2.10 Å, 1 Tb at 2.80 Å and 4 Cs (3 at 3.50 to 3.58 and 1 at 4.16 Å)", "S2 and S3": "1 Si at 2.13 Å, 2 Tb at 2.81 to 2.89 Å and 2 Cs at 3.60 to 3.80 Å", "S4": "1 Si at 2.12 Å, 2 Tb at 2.77 and 2.97 Å and 1 Cs at 3.42 Å"}, "shortest_distances_of_other_pairs_Å": {"Tb–Si": 3.33}, "lowest_mixture_of_other_formulas": [{"formula": "Cs2Si2S5", "space_group": "C2/c", "share_of_atoms": 0.643, "formation_energy_eV_per_atom": -1.208, "structure_is_by_analogy": true}, {"formula": "Tb2S3", "space_group": "Pnma", "share_of_atoms": 0.357, "formation_energy_eV_per_atom": -2.447, "structure_is_from": "the Materials Project"}], "energy_above_that_mixture_meV_per_atom": -47}, "measured": ["Measured at an unlisted temperature: a = 6.351 Å, b = 6.680 Å and c = 17.692 Å (Hartenbach and Schleid, Zeitschrift für anorganische und allgemeine Chemie 629, 394, 2003; COD 1535057). The relaxed volume is 1.4% smaller. In the measured cell, the relaxed fractional coordinates put every atom within 0.04 Å of its measured place.", "Measured on CsTbSiS4 (orthorhombic): density 3.966 g/cm³ (X-ray density).", "Measured: volume 26.80 Å³/atom (diffraction)."], "structure": {"cell": {"a": 6.318, "b": 6.667, "c": 17.575}, "sites": [["Cs", "4a", -0.0016, 0.01, 0.0315], ["Tb", "4a", 0.2072, 0.5177, 0.7281], ["Si", "4a", 0.2102, 0.0196, 0.3337], ["S", "4a", 0.0547, 0.5153, 0.0945], ["S", "4a", 0.0666, 0.7477, 0.8544], ["S", "4a", 0.1043, 0.246, 0.8456], ["S", "4a", 0.111, 0.0722, 0.2202]], "relaxed_in": "r²SCAN+rVV10", "before_relaxation": {"source": "a measured one from the Crystallography Open Database", "space_group": "P2_12_12_1", "cell": {"a": 6.351, "b": 6.68, "c": 17.692}, "sites": [["Cs", "4a", 0.003, 0.0074, 0.032], ["Tb", "4a", 0.2076, 0.5172, 0.7282], ["Si", "4a", 0.2099, 0.0162, 0.3335], ["S", "4a", 0.054, 0.5124, 0.0953], ["S", "4a", 0.0707, 0.7495, 0.8539], ["S", "4a", 0.1024, 0.2465, 0.8461], ["S", "4a", 0.1113, 0.0687, 0.2204]]}}, "notes_on_the_results": {"notes": ["Through its 7 S, Tb shares edges with 2 Tb and 3 Si, and corners with 2 Tb and 1 Si. Through its 4 S, Si shares edges with 3 Tb, and a corner with 1 Tb. That count leaves out Cs.", "The formation energy is relative to bcc Cs, hcp Tb (taken without spin, though weak 5d moments would lower that metal by about 20 meV per atom in r²SCAN with 4f frozen), diamond Si and orthorhombic S₈.", "Another structure of this formula, one built by analogy with a form of CsCeSiS₄, in space group Pnma, lies 9 meV per atom above the crystal.", "The relaxed crystal is itself among the listed phases, one from the Materials Project, and the Materials Project or the COD lists a sample in its space group.", "No moments survive from a start with parallel spins.", "The band gap is indirect, from a point near k = (0.33, 0, 0) to the zone-boundary point k = (0.5, 0, 0.5). At their nearest, the two edges' k-points lie 0.24 Å⁻¹ apart. The least direct gap lies at the zone-boundary point k = (0.5, 0, 0.5). Here k is in the reciprocal axes of the conventional cell."]}, "run_times": {"relaxation_and_ground_state": ["The learned potential PET-OMat, first guess at the structure, which DFT may not use (28 atoms): 10 s on 4 vCPUs (AMD EPYC).", "Our DFT code, r²SCAN+rVV10 single point, 2 runs (28 atoms): 21 s (12 k-points, spin-polarised) and 23 s (60 k-points) on 16 vCPUs (AMD EPYC).", "Our DFT code, r²SCAN+rVV10 relaxation (28 atoms, 12 k-points, 6 steps): 20 s on 16 vCPUs (AMD EPYC).", "Our DFT code, r²SCAN+rVV10 single point with band energies, 2 runs (28 atoms, 12 k-points): 17 s (bands at 13 k-points) and 31 s (bands at 33 k-points) on 16 vCPUs (AMD EPYC).", "Together these used 31 vCPU-minutes."]}}